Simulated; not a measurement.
{"material": "amorphous SiO₂/largely crystalline HfO₂ with an oxide layer of Sc", "family": "dipole layers between amorphous silica and largely crystalline hafnia", "design": {"dopant": "Sc", "codopant": null, "share": 50}, "added_cations_1e14_per_cm2": {"Sc": 7.26}, "method": "Learned potentials made this structure. NEP89 quenched the two films, and PET-MAD relaxed them, and then, with every mass set to 25 u, melted the middle of the stack at 5000 K, held it at 3200 K for 4.5 ps, cooled it to 1400 K in 9 ps and then to 100 K, and relaxed it. r²SCAN at 500 eV (PAW, Γ point, dipole correction) then relaxed it for up to 12 steps, towards 0.12 eV/Å. Atoms tagged 0 stayed where the potentials put them, and those tagged 2 moved as one body. The undoped stacks' and crystalline oxides' values were calculated beforehand in the DFT code, with the same PAW files. A threshold shift is the vacuum step of a blank, which is the same stack with a layer of HfO₂, less this stack's.", "check_against_measurements": "This method missed its check: for six elements, differences between mean shifts were 0.32 V off, where 0.25 was allowed and predicting no change gives 0.44. That supports a large change's direction, and not its size. The other quantities are unchecked. Measured with Sc alone, in other stacks: −0.05 V for a whole film of its oxide, with fixed charge taken out (Adachi et al., ECS Transactions 11(4), 157, 2007).", "limits": "There is no silicon channel, gate metal or fixed charge, and the layer was put at the interface by hand. The potentials have no explicit long-range electrostatics. PET-MAD's energies favour large dipoles more than r²SCAN's do, so it probably exaggerates differences between layers. The slab's free faces can set its gap. The melt's height is fixed by an assumed volume for each oxide, which the added thickness mostly repeats.", "note": "This is one small glass. Its step scatters from glass to glass by 0.6 to 1.2 V, depending on the layer, so only the mean of many is a prediction. A state's shares are as the DFT code divides it among the atoms, and another division would give other shares.", "zero_of_the_shifts": "The blank only adds HfO₂ to HfO₂, which should shift nothing, yet its vacuum step lies 0.26 ± 0.05 V from that of the stack with no layer, for an unknown cause. So the zero of these shifts is unsure by about that much, and those from the blank were mostly more negative than the measured ones. This layer's mean shift is negative from the blank and positive from the stack with no layer, so the calculation doesn't show which way it moves a threshold.", "threshold_shift_of_all_cells_V": {"mean": -0.062, "standard_error": 0.065, "cells": 127, "mean_from_the_stack_with_no_layer": 0.209}, "r2SCAN": {"vacuum_step_hafnia_less_silica_eV": -1.328, "slab_gap_eV": 4.334, "highest_filled_state_shares": {"O": 0.92, "Si": 0.01, "Hf": 0.01, "Sc": 0.06}, "lowest_empty_state_shares": {"O": 0.31, "Si": 0.0, "Hf": 0.21, "Sc": 0.47}, "threshold_shift_V": -0.6, "largest_force_left_eV_per_angstrom": 0.069, "dopants": {"Sc": {"effective_coordination_number": 5.0, "oxygen_bond_angstrom": 2.082, "share_of_its_oxygens_on_Si": 0.41, "share_of_its_oxygens_on_Hf": 0.69}}, "Si_O_Si_bridges": 41, "oxygens_on_one_Si": 14, "O_O_bonds": 0}, "structure_from_the_learned_potentials": {"cell_angstrom": [10.5, 10.5, 29.0], "elements": "O O O O Si O O Si Si Si O O Si O O O O Si Si O O O O O Si Si O Si O O O O O Si Si Si O Si Si Si Si O O O O O O Si O O O O O O O O O O Si Si Si O O Si O O Si O O O Si O O O O O Hf O O Hf O O O O Hf O O O O O O O Hf O Hf O Hf O O Hf O O Hf Hf Hf Hf O Hf Hf O O Hf O O Hf O O O O O O Hf Hf O Hf O O O O O Hf Hf Hf O O Hf O Hf O O Hf O O O O Sc O Sc O O O Sc Sc O O O O O O Sc O Sc Sc Sc", "tags": "10110100000110001001000101100101011111111000110110010101111011101001000121111222212212211111221112221112111221121212212121112112121222221221122211111111111111111111", "positions_angstrom": [[2.425, 8.039, 9.616], [8.428, 9.501, 7.632], [1.379, 2.654, 9.725], [8.107, 6.109, 17.625], [6.46, 1.243, 6.156], [8.54, 9.865, 13.395], [7.334, 5.438, 5.873], [0.918, 10.482, 6.67], [5.293, 10.36, 8.401], [8.407, 6.592, 6.331], [3.147, 2.494, 6.239], [0.557, 3.145, 14.606], [10.148, 6.691, 13.699], [2.041, 4.934, 6.209], [6.105, 4.55, 8.123], [6.341, 0.931, 7.748], [5.082, 10.195, 10.041], [0.314, 2.493, 8.483], [7.405, 8.448, 8.328], [1.354, 10.458, 10.293], [0.814, 1.424, 7.393], [8.409, 8.034, 5.501], [5.873, 8.886, 7.939], [4.607, 5.592, 9.913], [0.693, 5.272, 7.077], [4.861, 9.416, 11.499], [5.903, 2.462, 12.741], [3.574, 0.929, 6.284], [9.287, 2.164, 8.876], [5.211, 3.062, 10.3], [3.861, 0.274, 7.76], [3.277, 9.634, 11.967], [2.281, 0.068, 5.772], [1.264, 9.17, 9.39], [4.874, 6.172, 11.396], [2.011, 5.514, 12.278], [6.808, 7.502, 15.751], [1.224, 6.905, 9.713], [8.847, 2.131, 10.528], [9.58, 3.751, 14.613], [1.857, 10.402, 11.866], [7.872, 6.982, 7.823], [10.147, 10.115, 5.722], [5.003, 0.852, 5.486], [6.665, 4.635, 15.755], [0.071, 8.128, 9.938], [0.218, 3.897, 7.742], [6.228, 3.502, 11.55], [10.126, 2.578, 11.487], [9.927, 5.966, 6.306], [1.153, 6.205, 8.305], [9.427, 7.38, 12.445], [7.592, 0.254, 5.496], [3.545, 5.984, 12.317], [3.555, 4.084, 8.25], [7.708, 3.243, 10.91], [5.184, 7.788, 11.441], [2.075, 1.487, 12.124], [1.242, 2.686, 11.362], [6.264, 4.364, 6.491], [6.834, 6.052, 16.478], [8.359, 0.71, 11.125], [1.25, 5.897, 10.897], [4.898, 4.13, 9.163], [6.005, 5.083, 11.94], [6.743, 2.852, 6.041], [3.355, 4.049, 6.624], [1.229, 6.269, 13.459], [0.94, 9.397, 7.874], [4.732, 4.597, 5.936], [8.635, 9.6, 6.023], [7.691, 8.555, 9.927], [4.532, 9.416, 21.699], [8.422, 7.567, 19.832], [9.122, 3.916, 16.176], [8.559, 9.343, 18.011], [9.759, 7.655, 18.175], [7.301, 0.67, 23.458], [2.003, 9.414, 21.492], [0.761, 2.416, 23.081], [7.3, 7.672, 23.47], [8.413, 2.681, 14.123], [7.3, 4.165, 23.464], [4.857, 4.17, 23.507], [4.435, 0.77, 18.058], [4.857, 7.664, 23.51], [4.536, 2.418, 21.694], [5.839, 0.678, 19.568], [8.255, 2.304, 17.855], [0.644, 4.075, 19.596], [3.145, 4.087, 19.815], [9.396, 0.429, 16.002], [6.006, 2.417, 23.087], [9.779, 9.416, 21.701], [6.948, 5.979, 19.431], [5.864, 4.216, 19.562], [6.932, 2.428, 19.4], [4.859, 0.669, 23.51], [7.252, 5.925, 21.509], [6.004, 9.416, 23.09], [10.226, 7.808, 14.944], [3.106, 7.623, 19.835], [9.698, 4.094, 18.106], [0.755, 5.917, 23.083], [1.763, 2.357, 19.345], [1.78, 9.348, 19.402], [8.4, 4.234, 19.723], [3.418, 7.666, 21.978], [6.0, 5.917, 23.09], [0.627, 0.556, 19.385], [8.379, 0.691, 19.817], [8.665, 7.668, 21.992], [5.921, 9.684, 17.56], [7.25, 9.418, 21.505], [7.062, 9.448, 19.379], [4.535, 5.918, 21.69], [10.113, 4.17, 23.512], [0.216, 5.862, 17.874], [2.054, 7.67, 23.456], [5.656, 2.444, 17.659], [9.781, 5.92, 21.697], [1.754, 5.847, 19.385], [9.595, 0.666, 17.962], [0.398, 2.414, 17.667], [3.421, 4.168, 21.975], [5.639, 5.957, 17.656], [5.881, 7.74, 19.47], [2.007, 2.419, 21.492], [3.171, 0.74, 19.805], [2.054, 4.164, 23.45], [5.766, 9.292, 15.656], [3.422, 0.667, 21.976], [8.668, 4.169, 21.99], [10.114, 0.668, 23.51], [9.783, 2.42, 21.698], [0.759, 9.414, 23.082], [0.706, 9.049, 17.533], [8.671, 0.668, 21.987], [2.054, 0.664, 23.446], [3.474, 2.67, 14.855], [10.156, 9.786, 14.554], [2.005, 5.923, 21.497], [10.112, 7.665, 23.514], [7.256, 2.422, 21.503], [4.168, 8.105, 15.973], [4.293, 7.524, 18.113], [5.646, 10.139, 12.749], [8.959, 8.962, 11.382], [0.643, 9.76, 12.69], [0.585, 7.655, 19.675], [3.035, 2.351, 17.72], [2.547, 9.306, 16.139], [4.355, 4.171, 18.164], [1.484, 0.171, 15.161], [9.432, 5.258, 14.011], [1.898, 3.916, 12.161], [6.44, 0.915, 14.998], [3.257, 9.463, 18.018], [3.1, 5.847, 17.904], [7.31, 2.736, 15.947], [4.124, 0.182, 15.882], [7.471, 0.993, 13.115], [4.608, 1.431, 14.062], [1.819, 2.16, 15.699]]}, "structure_after_r2SCAN": {"cell_angstrom": [10.5, 10.5, 29.0], "elements": "O O O O Si O O Si Si Si O O Si O O O O Si Si O O O O O Si Si O Si O O O O O Si Si Si O Si Si Si Si O O O O O O Si O O O O O O O O O O Si Si Si O O Si O O Si O O O Si O O O O O Hf O O Hf O O O O Hf O O O O O O O Hf O Hf O Hf O O Hf O O Hf Hf Hf Hf O Hf Hf O O Hf O O Hf O O O O O O Hf Hf O Hf O O O O O Hf Hf Hf O O Hf O Hf O O Hf O O O O Sc O Sc O O O Sc Sc O O O O O O Sc O Sc Sc Sc", "tags": "10110100000110001001000101100101011111111000110110010101111011101001000121111222212212211111221112221112111221121212212121112112121222221221122211111111111111111111", "positions_angstrom": [[2.572, 8.006, 9.499], [8.428, 9.501, 7.632], [1.409, 2.602, 9.695], [8.154, 5.792, 16.914], [6.46, 1.243, 6.156], [8.452, 9.504, 13.198], [7.334, 5.438, 5.873], [0.918, 10.482, 6.67], [5.293, 10.36, 8.401], [8.407, 6.592, 6.331], [3.147, 2.494, 6.239], [0.592, 2.858, 14.091], [10.143, 6.374, 13.577], [2.041, 4.934, 6.209], [6.105, 4.55, 8.123], [6.341, 0.931, 7.748], [5.058, 10.134, 10.048], [0.314, 2.493, 8.483], [7.405, 8.448, 8.328], [1.584, 10.445, 10.176], [0.814, 1.424, 7.393], [8.409, 8.034, 5.501], [5.873, 8.886, 7.939], [4.552, 5.522, 9.971], [0.693, 5.272, 7.077], [4.814, 9.245, 11.427], [5.938, 2.223, 12.542], [3.574, 0.929, 6.284], [9.287, 2.164, 8.876], [5.226, 2.997, 10.224], [3.861, 0.274, 7.76], [3.252, 9.518, 11.983], [2.281, 0.068, 5.772], [1.409, 9.139, 9.329], [4.911, 6.037, 11.448], [2.132, 5.409, 12.306], [6.84, 7.112, 15.01], [1.372, 6.883, 9.7], [8.896, 2.087, 10.496], [9.606, 3.413, 14.114], [1.84, 10.32, 11.79], [7.872, 6.982, 7.823], [10.147, 10.115, 5.722], [5.003, 0.852, 5.486], [6.692, 4.252, 15.12], [0.234, 8.107, 9.932], [0.218, 3.897, 7.742], [6.262, 3.371, 11.467], [10.162, 2.585, 11.438], [9.927, 5.966, 6.306], [1.153, 6.205, 8.305], [9.623, 7.256, 12.366], [7.592, 0.254, 5.496], [3.654, 5.887, 12.468], [3.555, 4.084, 8.25], [7.734, 3.17, 10.828], [5.173, 7.65, 11.377], [2.047, 1.388, 12.11], [1.282, 2.623, 11.328], [6.264, 4.364, 6.491], [6.877, 5.689, 15.789], [8.484, 0.614, 11.01], [1.469, 5.95, 10.935], [4.898, 4.13, 9.163], [6.052, 4.939, 11.919], [6.743, 2.852, 6.041], [3.355, 4.049, 6.624], [1.267, 6.043, 13.512], [0.94, 9.397, 7.874], [4.732, 4.597, 5.936], [8.635, 9.6, 6.023], [7.69, 8.51, 9.918], [4.636, 8.998, 21.025], [8.527, 7.168, 19.117], [9.168, 3.567, 15.67], [8.618, 8.956, 17.282], [9.836, 7.26, 17.31], [7.405, 0.252, 22.785], [2.107, 8.996, 20.819], [0.865, 1.998, 22.407], [7.405, 7.254, 22.797], [8.448, 2.36, 13.641], [7.404, 3.747, 22.791], [4.962, 3.752, 22.834], [4.539, 0.342, 17.422], [4.961, 7.246, 22.836], [4.64, 2.0, 21.02], [5.96, 0.257, 18.904], [8.367, 1.921, 17.333], [0.769, 3.683, 18.996], [3.267, 3.682, 19.135], [9.451, 0.279, 15.444], [6.11, 1.999, 22.414], [9.883, 8.998, 21.028], [7.052, 5.613, 18.754], [5.958, 3.848, 18.866], [6.983, 2.049, 18.78], [4.963, 0.251, 22.836], [7.356, 5.507, 20.836], [6.108, 8.998, 22.417], [10.033, 7.366, 14.938], [3.195, 7.231, 19.171], [9.815, 3.675, 17.556], [0.86, 5.499, 22.41], [1.896, 1.965, 18.721], [1.851, 8.952, 18.745], [8.487, 3.862, 19.105], [3.522, 7.248, 21.305], [6.104, 5.499, 22.417], [0.734, 0.175, 18.829], [8.491, 0.221, 19.178], [8.769, 7.25, 21.318], [5.94, 9.183, 16.914], [7.354, 9.0, 20.832], [7.153, 9.011, 18.689], [4.639, 5.501, 21.017], [10.217, 3.752, 22.838], [0.296, 5.426, 17.219], [2.158, 7.252, 22.783], [5.733, 2.058, 17.044], [9.885, 5.502, 21.024], [1.844, 5.478, 18.7], [9.707, 0.247, 17.437], [0.506, 2.006, 17.076], [3.525, 3.75, 21.302], [5.711, 5.611, 16.987], [5.953, 7.332, 18.857], [2.112, 2.001, 20.819], [3.292, 0.312, 19.153], [2.158, 3.746, 22.776], [5.845, 8.914, 14.923], [3.527, 0.249, 21.302], [8.773, 3.751, 21.317], [10.218, 0.25, 22.836], [9.887, 2.002, 21.024], [0.863, 8.996, 22.409], [0.71, 8.864, 16.819], [8.775, 0.25, 21.314], [2.158, 0.247, 22.773], [3.488, 2.471, 14.527], [10.134, 9.408, 14.29], [2.109, 5.505, 20.823], [10.216, 7.247, 22.841], [7.36, 2.005, 20.83], [4.245, 7.764, 15.229], [4.408, 7.179, 17.452], [5.638, 9.83, 12.723], [9.08, 8.824, 11.281], [0.497, 9.636, 12.358], [0.682, 7.286, 18.85], [3.128, 1.913, 17.108], [2.665, 8.957, 15.471], [4.441, 3.79, 17.46], [1.533, -0.164, 14.593], [9.417, 4.931, 13.544], [2.061, 3.838, 12.018], [6.519, 0.666, 14.701], [3.308, 9.047, 17.353], [3.185, 5.482, 17.234], [7.372, 2.384, 15.505], [4.182, -0.165, 15.305], [7.496, 0.728, 12.866], [4.63, 1.222, 13.782], [1.801, 1.825, 15.214]]}, "run_times": ["melt and quench of 2 cells with the learned potential PET-MAD, 64 runs (164 atoms): 3,988 to 5,623 s each on 4 vCPUs (AMD EPYC).", "r²SCAN relaxation, 127 runs (164 atoms): 100 to 1,087 s each on 16 vCPUs (AMD EPYC, Intel Xeon).", "HSE06 single point, 4 runs (164 atoms): 388 to 533 s each on 16 vCPUs (AMD EPYC)."]}